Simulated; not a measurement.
{"formula": "CrAlP", "space_group": "I4mm", "property": "refractive index and optical absorption", "method": {"name": "r²SCAN by independent particles, moved to HSE06's gap, without excitons, local fields, phonons or spin–orbit coupling", "program": "dft", "known_error": "In our tests on 54 crystals with direct gaps over 1.2 eV, it missed the refractive index measured below the gap by 3% on average, while Abbe numbers were about a quarter too high, and absorption near the edge was often only half the measured."}, "notes": ["The onsets share the error of HSE06's gap. In our tests on eight compounds of Cr, Fe, Co or Ni without moments, HSE06's gap was always wider than the measured one, by 0.5 to 2.3 eV, about as much as it lay above plain r²SCAN's.", "Coordinates of k are in the reciprocal axes of the conventional cell.", "The remaining notes are on the crystal's structure and ground state.", "r²SCAN puts the magnetic metals Cr, Fe and Co too low in energy beside many of their compounds, so one that has been made can seem unstable, most of all where that element is among its competing phases."], "caution": "The crystal's structure or ground state is in some doubt; see the notes after the results.", "structure": {"cell": {"a": 3.032, "c": 7.942}, "sites": [["Cr", "2a", 0, 0, 0], ["Al", "2a", 0, 0, 0.3156], ["P", "2a", 0, 0, 0.6308]], "relaxed_in": "r²SCAN", "starting_structure": "a calculated one from the Alexandria database"}, "values": {"refractive_index_at_long_wavelengths": 4.82, "electronic_permittivity": 23.2, "refractive_index_at_589_nm": 5.52, "refractive_index_at_589_nm_by_polarisation": {"across c": 5.42, "along c": 5.71}, "birefringence_at_long_wavelengths": 0.199, "birefringence_at_589_nm": 0.284, "abbe_number": null, "onset_of_direct_absorption_at_1_per_μm_eV": 1.0, "onset_above_band_gap_eV": 0.41, "onset_of_direct_absorption_at_10_per_μm_eV": 1.42, "direct_absorption_at_589_nm_per_μm": 33, "efficiency_of_an_ideal_solar_cell_0.5_μm_thick_by_direct_absorption_percent": 14.0}, "ground_state": {"method": "r²SCAN", "program": "dft", "energy_above_hull_meV_per_atom": 208, "magnetic_order": "none"}, "notes_on_the_results": {"notes": ["Every transition is moved up by 0.48 eV, which makes the least direct gap 0.99 eV, as in HSE06. The band gap in HSE06 is 0.59 eV, and without phonons nothing is absorbed between the two.", "The transition across r²SCAN's least direct gap, at a point near k = (0.17, 0, 1), is weak: its Kane energy 2|p|²/m is 0.21 eV, as a mean over polarisations (0.31 across c and 0.00 along c). The first transition at that point whose mean Kane energy is 1 eV or more lies 0.69 eV higher.", "Some polarisation reaches 1 per μm at 0.99 eV, and at 1.15 eV all of them do, a spread of 0.16 eV. By axis, it is first reached at 0.99 eV across c and 1.15 eV along c.", "Up to 8 eV, the mean ε₂, smoothed by 0.1 eV, has 5 peaks, of which the lowest in energy and the most prominent are 31 at 3.1 eV, 20 at 4.2 eV, 27 at 5.2 eV and 20 at 6.0 eV.", "Light of 589 nm lies above the direct gap, so the index there is the real part of a complex one, which we haven't tested and which can change fast with the wavelength. The mean index doesn't rise from 656 nm to 486, where it is 5.63 and 5.37, so it has no Abbe number.", "Sunlight (AM1.5G) offers 62.7 mA/cm² above the band gap of 0.59 eV, of which a film 500 nm thick on a mirror, with no reflection at its front, absorbs 48.1 by direct transitions. With only the radiative loss of a perfect absorber with that gap, a film's efficiency would be 14.0%.", "The remaining notes are on the crystal's structure and ground state.", "In r²SCAN, a gap as narrow as this crystal's is often half the real one, or less."]}, "run_times": {"this_property": ["HSE06 single point with band energies, 3 runs (3 atoms, 512 k-points): from 10 s (bands at 4 k-points) to 12 s (bands at 7 k-points) on 16 vCPUs (AMD EPYC), summing to 32 s.", "r²SCAN single point with independent-particle optics (3 atoms, 864 k-points, 26 bands, k·p interpolation between the k-points): 14 s on 4 vCPUs (AMD EPYC).", "r²SCAN single point with independent-particle optics (3 atoms, 864 k-points, 1 k-point for the optics, 10 empty bands): 7 s on 4 vCPUs (AMD EPYC).", "Together these used 9.9 vCPU-minutes."]}}